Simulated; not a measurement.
{"material": "amorphous La₅₀Nb₂₄Zr₂₁Hf₅ oxide", "nominal_atomic_percent": {"Hf": 1.74, "La": 17.42, "Nb": 8.36, "O": 65.16, "Zr": 7.32}, "how_its_cells_were_made": "The learned potential PET-MAD-S 1.6 cooled 6 melts of about 101 atoms (starting temperature 3900 to 4400 K) at 85 to 98 K/ps, with its pressure corrected to DFT's, to 45% of their starting temperature, and then to 300 K in a few ps. VASP, in r²SCAN+rVV10 without spin, then relaxed each glass's atoms and volume at 0 K. Springs kept the hot anions from pairing. So fast a quench leaves more disorder than a real glass has, and the composition may really crystallise or unmix.", "cell": "Number 2 of 6. One cell's values scatter about the glass's.", "atoms_in_the_cell": {"Hf": 1, "La": 17, "Nb": 9, "O": 66, "Zr": 8}, "structure": {"method": "A learned potential's quench, last relaxed in r²SCAN+rVV10 by our DFT code.", "cubic_cell_side_angstrom": 11.387, "positions_angstrom": {"Hf": [[3.17, 8.0, 10.61]], "La": [[1.16, 9.44, 2.07], [6.54, 1.6, 1.36], [4.08, 3.97, 10.58], [1.72, 2.5, 8.28], [7.01, 10.15, 4.56], [9.35, 3.81, 3.0], [3.63, 0.13, 4.17], [9.83, 4.33, 7.74], [4.41, 8.64, 7.54], [7.0, 10.61, 9.77], [3.66, 7.41, 4.11], [7.0, 6.49, 5.86], [6.52, 5.9, 1.93], [10.26, 7.37, 10.97], [1.29, 10.23, 7.09], [10.4, 0.77, 10.07], [3.14, 0.0, 10.53]], "Nb": [[11.11, 7.13, 6.0], [3.8, 3.98, 5.94], [6.68, 6.85, 9.77], [0.18, 3.92, 10.94], [9.08, 8.91, 7.77], [9.16, 10.38, 1.22], [1.1, 2.22, 4.95], [9.63, 7.4, 3.35], [1.91, 6.02, 1.33]], "O": [[7.67, 3.78, 1.24], [7.99, 3.37, 6.52], [1.42, 7.76, 0.29], [4.8, 3.06, 4.2], [2.61, 9.41, 9.29], [0.12, 5.59, 0.71], [5.79, 0.74, 5.45], [11.3, 2.53, 3.49], [5.34, 3.06, 6.87], [0.98, 0.32, 8.77], [6.7, 0.95, 8.08], [3.39, 6.15, 0.13], [9.02, 6.04, 2.21], [1.31, 2.09, 11.03], [9.28, 10.6, 8.53], [1.12, 0.38, 5.12], [2.34, 1.86, 3.16], [5.45, 8.34, 5.38], [4.58, 2.93, 1.24], [7.67, 9.27, 6.73], [0.31, 5.45, 6.78], [6.15, 7.12, 7.98], [8.25, 8.16, 9.36], [5.46, 11.31, 0.0], [3.55, 10.69, 6.45], [4.99, 10.59, 8.62], [3.76, 5.54, 2.58], [8.39, 0.49, 0.19], [10.74, 8.97, 6.8], [8.65, 2.7, 9.34], [3.57, 9.37, 0.64], [3.41, 6.89, 8.88], [5.82, 5.5, 10.87], [10.22, 9.83, 11.05], [6.27, 3.01, 10.27], [2.78, 9.49, 3.7], [4.67, 5.59, 5.57], [9.98, 4.9, 10.23], [10.82, 0.16, 1.58], [7.14, 4.71, 4.13], [2.98, 2.0, 6.17], [2.9, 4.5, 7.48], [9.36, 6.9, 6.95], [8.68, 10.48, 3.02], [7.76, 2.03, 3.52], [1.88, 3.98, 1.36], [2.07, 0.08, 1.28], [5.57, 10.91, 2.74], [10.56, 2.9, 0.83], [7.47, 5.07, 8.82], [5.48, 7.89, 2.44], [1.68, 7.62, 6.53], [1.69, 4.63, 9.83], [0.09, 2.74, 6.4], [8.03, 7.86, 4.12], [3.85, 1.79, 8.99], [5.46, 8.23, 10.43], [10.21, 5.93, 4.58], [1.6, 7.04, 2.82], [8.02, 6.37, 11.19], [11.11, 2.96, 9.26], [0.17, 7.12, 9.01], [11.13, 8.22, 4.39], [2.32, 4.01, 4.68], [7.49, 9.43, 0.69], [10.19, 8.52, 1.87]], "Zr": [[5.5, 9.54, 1.27], [1.67, 6.18, 8.22], [8.02, 4.26, 10.7], [3.44, 3.58, 2.76], [6.71, 2.8, 4.97], [6.92, 2.87, 8.32], [4.74, 0.79, 7.32], [0.83, 1.63, 1.64]]}}, "density": {"method": "The volume that VASP's r²SCAN+rVV10 gave after the learned potential's quench.", "known_error": "It was 4% from the measured density (root mean square) in 45 oxide glasses and dense films.", "g_per_cm3": 5.81}, "thermal_conductivity": {"method": "Calculated by the harmonic theory of Allen and Feldman, in r²SCAN+rVV10 without spin, by our plane-wave PAW DFT code. That relaxed the cell's atoms again at its volume, to 0.003 eV/Å, and found its force constants by perturbation theory, at 500 eV and Γ. They were interpolated to 4×4×4 wavevectors, with the long-ranged forces of the Born charges. A mode's diffusivity sums its couplings to the others by the heat flux, and we gave that sum's delta function a Gaussian's standard deviation of 0.98 meV, which is four spacings of the lower half of the modes. The modes have Bose–Einstein statistics, and the structure is frozen at every temperature. Anharmonicity, the long free paths of sound waves, any electrons' heat and a film's interfaces are left out.", "known_error": "It usually reads low, and it failed its check on films. For about 55 bulk oxide glasses at room temperature, it gave a median 0.8 of the measured value, and 0.65 to 1.1 for eight in ten. About a quarter of those were measured as diffusivities, which we multiplied by our own heat capacities. For 19 oxide and nitride films the median was 0.8 too, but that range was 0.5 to 1.6, and it predicted the changes between one laboratory's films no better than assuming none. In–Zn and In–Ga–Zn oxides read 0.45 to 0.75, and no oxide of Hf or Zr could be checked. Other temperatures are nearly unchecked, and the cold values can be much lower still, as Si₃N₄'s was at 100 K.", "at_300_k_w_per_m_k": 0.768, "along_x_y_and_z_at_300_k_w_per_m_k": [0.735, 0.749, 0.82], "by_temperature_w_per_m_k": {"100 K": 0.403, "150 K": 0.544, "200 K": 0.646, "250 K": 0.718, "300 K": 0.768, "400 K": 0.829, "500 K": 0.863, "600 K": 0.883}}, "dielectric_response": {"method": "Perturbation theory in r²SCAN+rVV10 by our DFT code, on a shifted 2×2×2 mesh, with the ions' part from the harmonic modes at Γ. One soft mode can dominate that part in a cell.", "known_error": "These weren't themselves checked against measurements. In 356 oxide cells both constants were a median 2% above those of a method in VASP, whose static constant erred by about 25% against measured oxides. That one was 1.6 to 1.8 times too high for five of nine films with much La or Zr, and only 0.4 to 0.6 of the four highest measured constants, those of Nb₂O₅, SrTa₂O₆, LaLuO₃ and a bismuth borate.", "electronic_dielectric_constant": 4.43, "static_dielectric_constant": 28.4, "mean_born_charges_e": {"Hf": 4.76, "La": 4.32, "Nb": 5.55, "O": -2.54, "Zr": 4.97}}, "run_times": ["r²SCAN+rVV10 relaxation, perturbation theory with a field and Allen–Feldman sums in our DFT code (101 atoms): 665 s on 16 vCPUs (AMD EPYC)."]}